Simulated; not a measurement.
{"material": "amorphous SiO₂/largely crystalline HfO₂ with an oxide layer of 50% Dy and 50% Ti", "family": "dipole layers between amorphous silica and largely crystalline hafnia", "design": {"dopant": "Dy", "codopant": "Ti", "share": 50}, "added_cations_1e14_per_cm2": {"Dy": 3.63, "Ti": 3.63}, "method": "Learned potentials made this structure. NEP89 quenched the two films, and PET-MAD relaxed them, and then, with every mass set to 25 u, melted the middle of the stack at 5000 K, held it at 3200 K for 4.5 ps, cooled it to 1400 K in 9 ps and then to 100 K, and relaxed it. r²SCAN in our DFT code at 500 eV (PAW, Γ point, dipole correction) then relaxed it for up to 12 steps, towards 0.12 eV/Å. Atoms tagged 0 stayed where the potentials put them, and those tagged 2 moved as one body. The undoped stacks' and crystalline oxides' values were calculated beforehand in our DFT code, with the same PAW files. A threshold shift is the vacuum step of a blank, which is the same stack with a layer of HfO₂, less this stack's. The learned potential is poor for open 4f shells, so it melted Y in place of Dy, and only the DFT relaxation tells the two apart. There Dy is trivalent, with its 4f electrons held in the core, so their levels are left out of the gap.", "check_against_measurements": "This method missed its check: for six elements, differences between mean shifts were 0.32 V off, where 0.25 was allowed and predicting no change gives 0.44. That supports a large change's direction, and not its size. The other quantities are unchecked. Measured with Dy alone, in other stacks: about −0.25 V from a 1 nm cap, of which an unknown share reached the interface (Van Elshocht et al., Journal of Vacuum Science and Technology B 27, 209, 2009). Measured with Ti alone, in other stacks: about +0.25 V for 1 nm of its oxide (Maeng et al., Applied Physics Letters 96, 082905, 2010).", "limits": "There is no silicon channel, gate metal or fixed charge, and the layer was put at the interface by hand. The potentials have no explicit long-range electrostatics. PET-MAD's energies favour large dipoles more than r²SCAN's do, so it probably exaggerates differences between layers. The slab's free faces can set its gap. The melt's height is fixed by an assumed volume for each oxide, which the added thickness mostly repeats.", "note": "This is one small glass. Its step scatters from glass to glass by 0.6 to 1.2 V, depending on the layer, so only the mean of many is a prediction. A state's shares are as our DFT code divides it among the atoms, and another division would give other shares.", "caution": "Some of these results are doubtful; see the notes after them.", "zero_of_the_shifts": "The blank only adds HfO₂ to HfO₂, which should shift nothing, yet its vacuum step lies 0.26 ± 0.05 V from that of the stack with no layer, for an unknown cause. So the zero of these shifts is unsure by about that much, and those from the blank were mostly more negative than the measured ones. This layer's mean shift is negative from the blank and positive from the stack with no layer, so the calculation doesn't show which way it moves a threshold.", "threshold_shift_of_all_cells_V": {"mean": -0.219, "standard_error": 0.068, "cells": 127, "mean_from_the_stack_with_no_layer": 0.053}, "r2SCAN": {"vacuum_step_hafnia_less_silica_eV": -1.905, "slab_gap_eV": 3.031, "highest_filled_state_shares": {"Si": 0.03, "O": 0.95, "Hf": 0.0, "Dy": 0.02, "Ti": 0.0}, "lowest_empty_state_shares": {"Si": 0.01, "O": 0.22, "Hf": 0.01, "Dy": 0.01, "Ti": 0.75}, "threshold_shift_V": -0.012, "largest_force_left_eV_per_angstrom": 0.101, "dopants": {"Dy": {"effective_coordination_number": 5.81, "oxygen_bond_angstrom": 2.274, "share_of_its_oxygens_on_Si": 0.48, "share_of_its_oxygens_on_Hf": 0.43}, "Ti": {"effective_coordination_number": 4.25, "oxygen_bond_angstrom": 1.867, "share_of_its_oxygens_on_Si": 0.38, "share_of_its_oxygens_on_Hf": 0.5}}, "Si_O_Si_bridges": 42, "oxygens_on_one_Si": 12, "O_O_bonds": 0}, "structure_from_the_learned_potentials": {"cell_angstrom": [10.5, 10.5, 29.0], "elements": "Si Si O O Si O Si O O O O O Si O O O Si O O O O Si O O Si O O O O O Si O O O O O O Si O O Si O O O Si O O O O O O Si O Si O O O Si O Si Si O Si Si Si Si Si O Si O Si O O O O Hf O Hf O O Hf O O Hf Hf Hf O Hf Hf O Hf O O O O O O O O Hf Hf O O O Hf Hf O Hf O O O O O Hf O O Hf Hf O O O Hf O O O O O Hf O O O Hf Hf O O O O Hf Hf Hf O O O O O O Dy Ti O O Dy O Dy O O O O O Ti O Dy O O Ti O Ti", "tags": "1110110010101001010011110011100110001110111001110010000001111010000001102221222211111211211112222121222122122211211222111121112111222122112121211111111111111111111111", "positions_angstrom": [[9.506, 6.834, 11.441], [0.248, 4.257, 11.726], [9.533, 7.63, 10.028], [8.092, 8.083, 7.775], [0.132, 2.495, 9.08], [6.637, 7.558, 10.318], [3.524, 4.917, 7.801], [3.116, 3.634, 6.856], [2.997, 0.292, 10.72], [4.098, 6.416, 5.309], [4.569, 2.658, 17.716], [0.769, 2.7, 5.88], [2.533, 0.213, 12.264], [2.774, 8.664, 6.279], [2.64, 6.227, 7.442], [7.245, 2.727, 13.502], [5.498, 5.743, 5.941], [0.419, 3.5, 10.313], [1.29, 6.825, 5.353], [4.812, 10.078, 5.873], [5.335, 9.756, 10.24], [4.439, 4.73, 10.771], [3.244, 5.131, 14.202], [5.785, 5.139, 13.794], [6.309, 0.128, 6.067], [5.06, 5.32, 7.448], [10.036, 1.097, 9.699], [4.206, 3.392, 11.61], [3.499, 4.728, 9.419], [6.863, 2.955, 7.51], [2.055, 2.389, 6.836], [5.052, 1.651, 9.232], [1.32, 4.132, 12.924], [10.346, 6.828, 7.694], [1.585, 2.335, 8.394], [8.13, 5.674, 8.788], [3.825, 0.464, 13.219], [8.795, 2.444, 13.057], [5.003, 2.658, 14.604], [6.619, 6.899, 5.885], [8.624, 0.803, 10.464], [7.609, 1.855, 9.764], [0.264, 5.836, 11.433], [3.594, 10.123, 8.308], [2.75, 7.057, 6.048], [9.334, 3.739, 12.322], [5.984, 4.916, 10.239], [6.539, 9.426, 12.515], [6.418, 1.572, 5.308], [9.166, 7.465, 5.453], [7.996, 9.835, 10.355], [3.431, 10.082, 6.702], [10.021, 4.987, 5.943], [7.791, 7.989, 6.168], [2.642, 0.963, 6.338], [6.151, 4.342, 5.334], [6.517, 0.387, 7.652], [4.393, 6.044, 13.464], [9.619, 7.806, 12.713], [4.257, 0.26, 9.632], [6.219, 3.692, 14.407], [9.66, 3.036, 7.863], [7.152, 6.002, 10.173], [9.029, 7.041, 8.614], [10.364, 6.546, 6.083], [6.956, 3.012, 5.877], [6.589, 1.735, 8.538], [8.534, 3.008, 5.481], [9.867, 3.431, 6.288], [8.763, 1.16, 12.052], [6.631, 9.09, 10.944], [7.341, 9.453, 5.615], [6.107, 7.359, 23.686], [8.5, 9.108, 21.679], [3.3, 0.358, 23.633], [6.258, 3.979, 17.898], [5.778, 2.109, 21.875], [9.916, 0.355, 22.164], [6.107, 0.359, 23.686], [3.25, 9.11, 21.676], [0.949, 7.334, 17.388], [9.725, 6.293, 17.718], [10.061, 5.196, 14.911], [3.326, 2.048, 19.528], [8.534, 5.462, 16.235], [7.251, 9.108, 23.263], [1.844, 5.608, 16.574], [8.837, 2.223, 19.248], [4.665, 7.359, 22.159], [6.747, 6.128, 16.983], [3.304, 9.016, 19.351], [2.199, 1.969, 17.77], [8.159, 5.923, 11.454], [5.778, 5.608, 21.874], [3.249, 2.11, 21.677], [0.858, 0.355, 23.689], [3.249, 5.612, 21.677], [4.933, 8.838, 18.136], [8.548, 3.86, 23.638], [8.674, 5.652, 19.494], [2.003, 5.606, 23.264], [6.107, 3.86, 23.688], [0.528, 9.107, 21.876], [4.506, 0.432, 19.767], [7.252, 5.608, 23.264], [2.003, 2.106, 23.264], [2.121, 7.213, 19.072], [7.252, 2.108, 23.264], [0.857, 3.857, 23.692], [3.298, 3.858, 23.632], [4.388, 5.332, 17.926], [4.473, 7.258, 20.055], [8.499, 2.11, 21.68], [5.856, 7.058, 18.461], [4.808, 10.239, 15.677], [3.299, 7.359, 23.635], [9.915, 7.356, 22.164], [4.666, 3.86, 22.16], [1.988, 0.131, 19.482], [9.637, 3.892, 20.069], [2.36, 9.104, 17.359], [3.236, 5.53, 19.643], [0.527, 5.607, 21.877], [10.236, 9.132, 17.801], [1.639, 9.596, 13.1], [6.667, 5.208, 19.423], [0.527, 2.107, 21.879], [2.867, 3.829, 17.086], [2.075, 4.115, 18.907], [7.713, 9.877, 17.958], [0.859, 7.356, 23.689], [2.004, 9.105, 23.263], [9.915, 3.856, 22.165], [8.42, 4.14, 17.902], [8.548, 7.359, 23.639], [8.548, 0.357, 23.637], [9.88, 7.333, 20.077], [8.92, 9.019, 19.47], [4.667, 0.36, 22.161], [1.146, 0.268, 17.649], [5.778, 9.109, 21.873], [9.514, 0.422, 20.007], [8.499, 5.611, 21.679], [4.346, 3.77, 20.118], [1.491, 0.44, 15.538], [1.514, 1.46, 12.661], [5.925, 0.453, 13.964], [1.356, 4.919, 14.768], [8.559, 7.378, 15.455], [6.958, 2.166, 18.713], [3.109, 9.103, 14.962], [9.773, 1.961, 14.264], [3.176, 2.895, 13.354], [4.258, 7.514, 14.073], [7.001, 3.929, 15.817], [0.985, 7.781, 15.348], [9.605, 9.867, 14.87], [4.191, 5.984, 11.831], [9.844, 8.039, 14.492], [1.877, 3.301, 15.4], [5.7, 0.405, 17.54], [7.48, 7.606, 19.398], [9.724, 1.303, 17.494], [8.705, 0.027, 16.545], [7.303, 0.773, 15.832], [0.492, 0.573, 14.092]]}, "structure_after_r2SCAN": {"cell_angstrom": [10.5, 10.5, 29.0], "elements": "Si Si O O Si O Si O O O O O Si O O O Si O O O O Si O O Si O O O O O Si O O O O O O Si O O Si O O O Si O O O O O O Si O Si O O O Si O Si Si O Si Si Si Si Si O Si O Si O O O O Hf O Hf O O Hf O O Hf Hf Hf O Hf Hf O Hf O O O O O O O O Hf Hf O O O Hf Hf O Hf O O O O O Hf O O Hf Hf O O O Hf O O O O O Hf O O O Hf Hf O O O O Hf Hf Hf O O O O O O Dy Ti O O Dy O Dy O O O O O Ti O Dy O O Ti O Ti", "tags": "1110110010101001010011110011100110001110111001110010000001111010000001102221222211111211211112222121222122122211211222111121112111222122112121211111111111111111111111", "positions_angstrom": [[9.545, 6.61, 11.393], [0.269, 3.994, 11.77], [9.566, 7.522, 10.056], [8.092, 8.083, 7.775], [0.103, 2.357, 9.019], [6.602, 7.421, 10.23], [3.524, 4.917, 7.801], [3.116, 3.634, 6.856], [3.065, 0.224, 10.664], [4.098, 6.416, 5.309], [5.069, 2.094, 17.5], [0.769, 2.7, 5.88], [2.7, -0.043, 12.198], [2.774, 8.664, 6.279], [2.64, 6.227, 7.442], [7.279, 2.281, 13.375], [5.498, 5.743, 5.941], [0.274, 3.136, 10.413], [1.29, 6.825, 5.353], [4.812, 10.078, 5.873], [5.382, 9.695, 10.192], [4.532, 4.584, 10.682], [3.496, 4.886, 14.055], [6.043, 4.82, 13.669], [6.309, 0.128, 6.067], [5.06, 5.32, 7.448], [10.02, 0.875, 9.411], [4.333, 3.231, 11.495], [3.504, 4.682, 9.409], [6.863, 2.955, 7.51], [2.055, 2.389, 6.836], [5.074, 1.64, 9.238], [1.512, 3.908, 12.791], [10.346, 6.828, 7.694], [1.585, 2.335, 8.394], [8.13, 5.674, 8.788], [4.018, 0.279, 13.097], [8.896, 2.063, 13.016], [5.035, 2.542, 14.677], [6.619, 6.899, 5.885], [8.67, 0.63, 10.283], [7.64, 1.762, 9.745], [0.228, 5.533, 11.323], [3.594, 10.123, 8.308], [2.75, 7.057, 6.048], [9.43, 3.506, 12.58], [6.055, 4.736, 10.111], [6.676, 9.183, 12.401], [6.418, 1.572, 5.308], [9.166, 7.465, 5.453], [8.007, 9.684, 10.177], [3.431, 10.082, 6.702], [10.021, 4.987, 5.943], [7.791, 7.989, 6.168], [2.642, 0.963, 6.338], [6.151, 4.342, 5.334], [6.517, 0.387, 7.652], [4.697, 5.788, 13.374], [9.796, 7.526, 12.68], [4.319, 0.224, 9.598], [6.382, 3.368, 14.316], [9.66, 3.036, 7.863], [7.159, 5.886, 10.129], [9.029, 7.041, 8.614], [10.364, 6.546, 6.083], [6.956, 3.012, 5.877], [6.589, 1.735, 8.538], [8.534, 3.008, 5.481], [9.867, 3.431, 6.288], [8.945, 0.943, 11.858], [6.674, 8.949, 10.816], [7.341, 9.453, 5.615], [6.759, 6.882, 23.352], [9.151, 8.631, 21.345], [3.951, -0.118, 23.3], [6.701, 3.477, 17.76], [6.43, 1.632, 21.542], [10.568, -0.122, 21.831], [6.758, -0.117, 23.353], [3.901, 8.633, 21.343], [1.417, 6.876, 17.272], [10.17, 5.807, 17.418], [10.443, 5.246, 14.607], [3.859, 1.593, 19.209], [8.893, 5.044, 15.98], [7.902, 8.631, 22.93], [2.27, 5.09, 16.517], [9.365, 1.777, 18.974], [5.317, 6.882, 21.826], [7.178, 5.689, 16.696], [3.852, 8.565, 19.089], [2.686, 1.466, 17.428], [8.141, 5.788, 11.434], [6.43, 5.131, 21.54], [3.901, 1.633, 21.344], [1.509, -0.121, 23.356], [3.901, 5.135, 21.344], [5.428, 8.374, 17.833], [9.199, 3.383, 23.305], [9.213, 5.182, 19.192], [2.654, 5.129, 22.931], [6.758, 3.383, 23.354], [1.179, 8.631, 21.543], [5.088, -0.064, 19.503], [7.904, 5.131, 22.931], [2.654, 1.63, 22.931], [2.693, 6.724, 18.86], [7.903, 1.631, 22.931], [1.509, 3.38, 23.359], [3.949, 3.382, 23.299], [4.896, 4.799, 17.587], [5.054, 6.773, 19.747], [9.15, 1.633, 21.346], [6.407, 6.642, 18.184], [5.06, 9.946, 15.548], [3.95, 6.882, 23.302], [10.566, 6.88, 21.831], [5.318, 3.383, 21.827], [2.575, -0.265, 19.277], [10.24, 3.432, 19.732], [2.8, 8.676, 17.194], [3.808, 5.021, 19.301], [1.178, 5.13, 21.544], [10.735, 8.635, 17.579], [1.914, 9.253, 12.985], [7.203, 4.814, 19.152], [1.178, 1.63, 21.546], [3.385, 3.261, 16.719], [2.737, 3.484, 18.696], [8.208, 9.45, 17.721], [1.51, 6.88, 23.356], [2.655, 8.629, 22.93], [10.566, 3.38, 21.832], [8.864, 3.678, 17.631], [9.2, 6.882, 23.305], [9.2, -0.12, 23.303], [10.476, 6.871, 19.726], [9.447, 8.569, 19.179], [5.318, -0.117, 21.828], [1.549, -0.174, 17.532], [6.429, 8.633, 21.54], [10.196, -0.035, 19.656], [9.15, 5.134, 21.346], [5.056, 3.303, 19.776], [1.762, 0.009, 15.412], [1.629, 1.142, 12.639], [6.112, 0.149, 13.836], [1.731, 4.72, 14.678], [8.82, 7.032, 15.374], [7.472, 1.694, 18.536], [3.384, 8.766, 14.863], [9.826, 1.427, 14.199], [3.306, 2.612, 13.184], [4.642, 7.22, 14.059], [7.341, 3.485, 15.62], [1.478, 7.282, 15.241], [9.995, 9.323, 14.775], [4.402, 5.824, 11.768], [10.219, 7.412, 14.43], [2.111, 2.985, 15.168], [6.164, -0.05, 17.354], [8.039, 7.151, 19.105], [10.159, 0.889, 17.221], [9.083, -0.343, 16.257], [7.616, 0.344, 15.608], [0.702, 0.143, 14.012]]}, "notes_on_the_results": {"known_limit": "Where our DFT code holds a lanthanide's 4f shell in the core, it uses pslibrary's PAW files with an added f projector. That projector was set by agreement with VASP, so a repeat in VASP isn't wholly independent. "}, "run_times": ["melt and quench of 2 cells with the learned potential PET-MAD, 64 runs (166 atoms): 2,446 to 5,198 s each on 4 vCPUs (AMD EPYC, Intel Xeon).", "r²SCAN relaxation in our DFT code, 127 runs (166 atoms): 114 to 1,018 s each on 16 vCPUs (AMD EPYC, Intel Xeon).", "HSE06 single point in our DFT code, 4 runs (166 atoms): 541 to 1,932 s each on 16 vCPUs (AMD EPYC, Intel Xeon)."]}